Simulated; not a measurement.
{"formula": "C6H7BrO3", "space_group": "P2_12_12_1", "property": "point defect", "of": {"defect": "N on O's site", "site": ["O", "4a", 0.2369, 0.6296, 0.9536]}, "method": {"name": "r²SCAN+rVV10 supercell at one k-point, searched from several starting structures in PBEsol, corrected for its size, and set against HSE06's band edges", "program": "VASP 6.6.1, with our DFT code for the band edges and the permittivity, and pydefect 0.10.1 for the correction", "known_error": "Twenty-four acceptors' levels were 0.26 eV from measured ones on average, and mostly too deep; formation energies were 0.5 eV off for Schottky and Frenkel pairs, nearly all in halides, and a like calculation of neutral oxygen vacancies was 0.8 eV off."}, "notes": ["Charges from +1 to −1 were calculated, in a supercell of 136 atoms whose images lie 10.5 Å apart. There, at one mean-value k-point, away from Γ, VASP relaxed twelve defect structures with PBEsol, and then, with r²SCAN+rVV10, the best at each charge that the defect held. A relaxation stops, often at its first step in the second functional, once it is predicted to gain under 4 meV more in the first or 8 meV in the second, and that gain is counted. One that runs out of steps may have up to 50 meV left. The size correction (after Kumagai and Oba) uses a static permittivity of 3.1 to 4.1 by axis. Of two sites it is on the one that is lowest at a charge of −1, by 1.30 eV in PBEsol. Its other charges were started only there, and on another site its levels may differ.", "Only the nearest neighbours are listed, so longer bonds may be left out.", "The remaining notes are on the crystal's structure and ground state.", "In a crystal of molecules, the gap in r²SCAN+rVV10 was typically 35 to 45% narrower than by G₀W₀ in our tests."], "caution": "Some of these results are doubtful; see the notes after them.", "structure": {"cell": {"a": 6.341, "b": 8.372, "c": 12.366}, "sites": [["C", "4a", 0.0235, 0.1794, 0.1755], ["C", "4a", 0.0422, 0.5949, 0.4089], ["C", "4a", 0.1025, 0.4437, 0.8282], ["C", "4a", 0.1147, 0.7229, 0.2307], ["C", "4a", 0.1725, 0.3553, 0.7331], ["C", "4a", 0.2374, 0.4643, 0.9278], ["H", "4a", 0.0653, 0.9589, 0.6573], ["H", "4a", 0.0922, 0.2513, 0.3917], ["H", "4a", 0.0552, 0.3065, 0.6779], ["H", "4a", 0.1363, 0.8533, 0.23], ["H", "4a", 0.1842, 0.2231, 0.1806], ["H", "4a", 0.1672, 0.3969, 0.9949], ["H", "4a", 0.1613, 0.6483, 0.0226], ["O", "4a", 0.0158, 0.6733, 0.132], ["O", "4a", 0.1795, 0.5268, 0.7352], ["O", "4a", 0.2369, 0.6296, 0.9536], ["Br", "4a", 0.1533, 0.0412, 0.9791]], "relaxed_in": "r²SCAN+rVV10", "starting_structure": "a measured one from the Crystallography Open Database"}, "values": {"stable_charges": null, "transition_levels": null, "formation_energy_with_fermi_level_at_valence_band_top_eV": null, "formation_energy_with_fermi_level_in_mid_gap_eV": null}, "ground_state": {"method": "r²SCAN+rVV10", "program": "our DFT code", "energy_above_hull_meV_per_atom": 347, "magnetic_order": "none"}, "notes_on_the_results": {"notes": ["The band edges are HSE06's, by our DFT code, 5.4 eV apart. Aligned by the mean electrostatic potential, HSE06's valence-band top lies 0.48 eV below r²SCAN+rVV10's, and its conduction-band bottom 0.50 eV above r²SCAN+rVV10's, whose gap is 4.40 eV with the supercell's settings. Unless it is said below, a deep level stays put while those edges move, so its depth changes by that edge's shift.", "The defect's levels aren't settled, since the perfect crystal itself may gain by the distortion that the defect sets off.", "What follows is what came out all the same, and none of it is settled. As the Fermi level rises through the gap, the defect's charge goes from +1 to 0, then −1. (+1/0) lies 0.89 eV above the valence-band top and 4.48 eV below the conduction-band bottom. (0/−1) lies 1.94 eV above the valence-band top and 3.43 eV below the conduction-band bottom.", "At a charge of −1, it has 2 H at 1.02 Å, where O had 1 H at 0.99 Å, and lies 0.4 Å off the site, and one H atom has moved 0.8 Å towards the defect's site. At a charge of 0, with one unpaired electron and 82% of the atoms' spin on one N, it has 1 H at 1.04 Å, where O had 1 H at 0.99 Å. At a charge of +1, it has 1 H at 1.02 Å, where O had 1 H at 0.99 Å, and lies 0.7 Å off the site, and one H atom has moved 1.6 Å off its site.", "Formation energy, not settled: 1.73 eV with the Fermi level in mid-gap (1.58 eV at the valence-band top and −0.96 eV at the conduction-band bottom), with chemical potentials, counted from the elements at 0 K, of −1.03 eV for N and −2.22 eV for O, in equilibrium with N₂ gas at 1000 K and 1 bar, solid (H₃O)Br·2H₂O from the Materials Project, solid NH₄Br from the Materials Project and solid (H₃O)Br·3H₂O from the Materials Project. By these energies the crystal can't form from Br₂, H₂ and O₂ at 1000 K and 1 bar (−1.08 eV for Br, −0.71 eV for H and −1.10 eV for O), so, of the growths that its competing phases allow, the one that needs the least of those gases is taken, whether or not it is the best. Where the energy is below zero, the defect would form until it had moved the Fermi level. These energies put the crystal 347 meV per atom above its competing phases of other formulas, so it is taken as level with them, which narrows the chemical potentials' range or fixes them.", "At a charge of 0 the defect can capture an electron from the conduction-band bottom, which frees 3.43 eV. Its luminescence isn't settled, since its levels aren't, so these numbers are only for information. The atoms then move, by 5.6 amu^½ Å in mass-weighted distance, and give 1.86 eV to phonons, so the emission peaks at 1.57 eV. Of that relaxation, 0.27 eV is the correction for the cell's size, mostly for the ions' polarisation beyond it. The motion and its forces are only those within the cell. By the forces that set off that motion, the phonons' mean energy is 96 meV, and so the Huang–Rhys factor is 19. That makes the band 0.99 eV wide at half its height in the cold, and 1.02 eV at 300 K. The two states' parabolas cross 0.33 eV up, which is the classical barrier to capture without light. Any error in HSE06's gap passes into these energies.", "It didn't settle on every site, so a lower one may have been missed.", "The remaining notes are on the crystal's structure and ground state.", "Its volume ends 5% smaller than in the measured structure from which it began. The calculation leaves out thermal and zero-point expansion."]}, "run_times": {"this_property": ["Our DFT code, r²SCAN single point, 2 runs (68 atoms): 13 s (18 k-points) and 17 s (72 k-points) on 16 vCPUs.", "Our DFT code, r²SCAN single point with band energies, 3 runs (68 atoms): from 9 s (18 k-points, bands at 4 k-points) to 26 s (18 k-points, bands at 36 k-points) on 16 vCPUs (AMD EPYC), summing to 53 s.", "Our DFT code, HSE06 single point (68 atoms, 12 k-points): 82 s on 32 vCPUs (Intel Xeon).", "Our DFT code, r²SCAN DFPT Γ-point phonons, permittivity and Born charges with their ground state (68 atoms, 18 k-points, further k-points of its own for the field's response): 2.6 min on 16 vCPUs (AMD EPYC).", "pydefect, finite-size charge corrections, 16 runs: 2 to 3 s each on 4 vCPUs, summing to 34 s.", "Its runs, timed or not, include those on the perfect crystal, and any on an element, but not those behind its hull of competing phases."]}}